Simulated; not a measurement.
{"formula": "BaCaAuBi", "space_group": "F-43m", "property": "phonon spectrum", "method": {"name": "harmonic phonons by finite displacements in r²SCAN+rVV10", "program": "The DFT code for the forces and phonopy 4.13 for the interpolation, with our own scripts for the force constants and sums", "known_error": "In our tests of r²SCAN on insulators without moments, the highest optical frequency at Γ, without any longitudinal shift, was typically 1.3% from the measured one (91 crystals) and the entropy at 298 K 1.2% (62), with nine in ten within about 6 and 4%, but one soft polar mode was 30% too low."}, "notes": ["The force constants are from frozen waves at 6 distinct wavevectors, on a superlattice that is at least 15 Å across.", "The LO–TO splitting is from Born charges and ε∞ found by perturbation theory with r²SCAN.", "The optical frequencies at Γ are without the shift of the longitudinal modes.", "The sums over the modes are given whether or not the crystal survives to each temperature, and leave out anharmonicity and thermal expansion.", "An instability between the calculated wavevectors could be missed, as could a weak one to a uniform strain.", "The Debye temperature is that of a Debye spectrum with the same mean frequency, and can lie far from the usual one, which rests on the sound waves.", "The dispersion's lines are in the reciprocal axes of the conventional cell, and run from Γ up to the wave that doubles the primitive cell. A point with * is interpolated, which is least sure for the lowest branches, and can make a real mode imaginary. At ζ = 0 the longitudinal modes have their shift for that direction.", "The vibrations are calculated without spin–orbit coupling, which can shift them with such heavy atoms.", "The remaining notes are on the crystal's structure and ground state.", "Without spin–orbit coupling, the gap in r²SCAN+rVV10 of a compound of Pb, Bi or Po can be far wider than the real one, as it is in PbTe and Bi₂Te₃.", "With spin–orbit coupling a gap in r²SCAN+rVV10 is usually too narrow, so it needn't be nearer the real one than the gap without."], "values": {"has_imaginary_modes": false, "highest_frequency_cm-1": 164, "optical_frequencies_at_gamma_cm-1": [39, 39, 39, 101, 101, 101, 130, 130, 130], "highest_longitudinal_frequency_at_gamma_cm-1": 143, "frequencies_at_zone_boundary_cm-1": {"L": [24, 24, 32, 53, 53, 75, 99, 99, 100, 126, 126, 126], "X": [27, 27, 34, 43, 43, 68, 77, 84, 84, 134, 134, 164]}, "dispersion_cm-1": {"(ζ, 0, 0)": {"ζ = 0": [0, 0, 0, 39, 39, 40, 101, 101, 115, 130, 130, 143], "ζ = 1/4*": [8, 8, 27, 41, 41, 46, 97, 97, 111, 132, 132, 145], "ζ = 1/2": [16, 16, 31, 45, 45, 64, 90, 90, 98, 134, 134, 152], "ζ = 3/4*": [23, 23, 33, 45, 45, 73, 81, 85, 85, 135, 135, 161], "ζ = 1": [27, 27, 34, 43, 43, 68, 77, 84, 84, 134, 134, 164]}, "(ζ, ζ, 0)": {"ζ = 0": [0, 0, 0, 39, 39, 40, 101, 101, 115, 130, 130, 143], "ζ = 1/4*": [11, 21, 28, 42, 43, 52, 93, 105, 110, 127, 131, 143], "ζ = 1/2": [23, 26, 32, 46, 49, 69, 83, 103, 108, 124, 131, 135], "ζ = 3/4*": [27, 27, 33, 47, 48, 69, 74, 90, 98, 128, 130, 153], "ζ = 1": [27, 27, 34, 43, 43, 68, 77, 84, 84, 134, 134, 164]}, "(ζ, ζ, ζ)": {"ζ = 0": [0, 0, 0, 39, 39, 40, 101, 101, 115, 130, 130, 143], "ζ = 1/8*": [13, 13, 21, 40, 40, 44, 102, 102, 111, 129, 129, 143], "ζ = 1/4*": [20, 20, 29, 45, 45, 57, 101, 101, 106, 129, 129, 139], "ζ = 3/8*": [24, 24, 32, 50, 50, 68, 100, 100, 103, 127, 127, 130], "ζ = 1/2": [24, 24, 32, 53, 53, 75, 99, 99, 100, 126, 126, 126]}}, "density_of_states": {"bin_width_cm-1": 10, "percent_of_modes": [0, 2, 15, 8, 13, 4, 5, 5, 7, 8, 8, 0, 9, 10, 4, 2, 0]}, "mean_frequency_cm-1": 77, "mean_frequency_by_element_cm-1": {"Ba": 88, "Ca": 120, "Au": 31, "Bi": 69}, "debye_temperature_of_the_mean_frequency_K": 148, "widest_gap_cm-1": 6, "branch_groups": [{"branches": 9, "range_cm-1": [0, 115], "kinetic_energy_percent": {"Au": 33, "Bi": 30, "Ba": 27}}, {"branches": 3, "range_cm-1": [121, 164], "kinetic_energy_percent": {"Ca": 73, "Ba": 18}}], "zero_point_energy_meV_per_atom": 14.3, "vibrational_free_energy_meV_per_atom": {"50 K": 11, "100 K": 0, "200 K": -39, "298 K": -90, "600 K": -290, "1000 K": -616}, "vibrational_entropy_J_per_K_mol_atoms": {"50 K": 14.9, "100 K": 28.5, "200 K": 44.6, "298 K": 54.4, "600 K": 71.7, "1000 K": 84.4}, "isochoric_heat_capacity_J_per_K_mol_atoms": {"50 K": 16.6, "100 K": 22.1, "200 K": 24.1, "298 K": 24.6, "600 K": 24.9, "1000 K": 24.9}, "isochoric_specific_heat_at_298_K_J_per_g_K": 0.169, "mean_on_site_force_constant_N_per_m": {"Ba": 71, "Ca": 36, "Au": 12, "Bi": 70}, "rms_displacement_along_one_axis_at_298_K_Å": {"Ba": 0.133, "Ca": 0.151, "Au": 0.228, "Bi": 0.128}, "rms_displacement_along_one_axis_at_0_K_Å": {"Ba": 0.042, "Ca": 0.063, "Au": 0.056, "Bi": 0.038}}, "structure": {"cell": {"a": 7.942}, "sites": [["Ba", "4a", 0, 0, 0], ["Ca", "4b", 0.5, 0.5, 0.5], ["Au", "4c", 0.25, 0.25, 0.25], ["Bi", "4d", 0.75, 0.75, 0.75]], "relaxed_in": "r²SCAN+rVV10", "starting_structure": "a calculated one from the Alexandria database"}, "ground_state": {"method": "r²SCAN+rVV10", "program": "dft", "energy_above_hull_meV_per_atom": 84, "magnetic_order": "none"}, "notes_on_the_results": {"notes": ["The zone's boundary is listed only where a wave doubles the cell. The softest mode there has 87% of its kinetic energy on Au, and moves the atoms mostly across the wavevector. Au moves furthest."]}, "run_times": {"this_property": ["r²SCAN+rVV10 single point (4 atoms, 8×8×8 k-mesh): 7 s on 4 vCPUs (AMD EPYC).", "r²SCAN+rVV10 single point, 18 runs: from 8 s (4 atoms, 8×8×8 k-mesh) to 1.9 min (16 atoms, 128 k-points) on 16 vCPUs, summing to 9.4 min.", "r²SCAN DFPT permittivity and Born charges with their ground state (4 atoms, 6×6×6 k-mesh, 10×10×10 k-mesh for the density and further k-points of its own for the field's response): 48 s on 4 vCPUs (AMD EPYC).", "phonopy, phonon spectrum and thermal properties from given force constants (4 atoms): 1 s on 4 vCPUs (AMD EPYC).", "phonopy, phonon density of states from given force constants (4 atoms): 2 s on 4 vCPUs (AMD EPYC).", "phonopy, phonon dispersion from given force constants (4 atoms): 1 s on 4 vCPUs (AMD EPYC).", "Together these used 2.6 vCPU-hours."]}}